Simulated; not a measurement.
{"formula": "In4As3P", "space_group": "Pmm2", "property": "surface energy and band edges", "of": {"face": "(0 1 0)", "terminations": ["InP, with InAs at 2.09 Å beneath it as cut", "InAs, with InAs at 2.17 Å and InAs at 4.35 Å beneath it as cut"]}, "method": {"name": "r²SCAN+rVV10 on a slab, with HSE06 for the band edges that are marked so", "program": "dft", "known_error": "In our tests on ten faces, ionisation energies were on average 0.4 eV off in HSE06 and 0.8 in r²SCAN, and up to 1.1 and 1.7 too low (MgO), and seven faces' affinities 0.3 and 0.4 eV off on average, and up to 0.9 and 1.2; the surface energy is untested."}, "notes": ["The cut breaks 3.9 In–As (2.63 Å) and 3.9 In–P (2.56 Å) bonds per nm², for the two new faces together.", "The slab's two sides differ, so its energy and stress are their means, and any pair of numbers is in the order of the terminations.", "The slab is bare and stoichiometric. A learned potential (PET-OMat) chose its cut and starting positions, from which r²SCAN+rVV10 relaxed it, with its middle held. A reconstruction may have been missed."], "caution": "The crystal's structure or ground state is in some doubt; see the notes after the results.", "structure": {"cell": {"a": 4.264, "b": 8.531, "c": 6.032}, "sites": [["In", "1a", 0, 0, 0], ["In", "1b", 0, 0.5, 0.0151], ["In", "2h", 0.5, 0.2559, 0.4998], ["As", "1c", 0.5, 0, 0.2544], ["As", "2g", 0, 0.2536, 0.7538], ["P", "1d", 0.5, 0.5, 0.2532]], "relaxed_in": "r²SCAN+rVV10", "starting_structure": "a calculated one from the Materials Project", "slab": {"atoms": 24, "thickness_A": 25.6, "surface_cell": {"a": 4.26, "b": 6.03, "gamma": 90.0}}}, "values": {"mean_surface_energy_J_per_m2": 0.75, "ionisation_energy_eV": [5.16, 5.1], "electron_affinity_eV": [4.83, 4.76], "ionisation_energy_hse06_eV": [5.31, 5.23], "electron_affinity_hse06_eV": [4.67, 4.59], "mean_tensile_surface_stress_averaged_over_directions_N_per_m": 0.4, "outer_atoms_move_out_from_slab_middle_A": [{"In": -0.43, "P": 0.2}, {"As": 0.29, "In": -0.5}]}, "ground_state": {"method": "r²SCAN+rVV10", "program": "dft", "energy_above_hull_meV_per_atom": 2, "magnetic_order": "none"}, "notes_on_the_results": {"notes": ["Another cut of this face gives 0.7 J/m², as the mean of its two sides.", "The remaining notes are on the crystal's structure and ground state.", "In r²SCAN+rVV10, a gap as narrow as this crystal's is often half the real one, or less."]}, "run_times": {"this_property": ["The learned potential PET-OMat, first guess at the structure, which DFT may not use (8 atoms): 8 s on 4 vCPUs (AMD EPYC).", "The learned potential PET-OMat, screening and relaxations of candidate slabs, 3 runs (at most 128 atoms): from 32 s (1 face) to 3.5 min (13 faces) on 16 vCPUs, summing to 5.4 min.", "r²SCAN+rVV10 single point, 20 runs: from 16 s (16 atoms, 35 k-points, cell with vacuum) to 4.0 min (64 atoms, 49 k-points, cell with vacuum) on 16 vCPUs (AMD EPYC), summing to 20 min.", "r²SCAN+rVV10 single point, 6 runs: from 11 s (8 atoms, 140 k-points) to 38 s (16 atoms, 35 k-points, cell with vacuum) on 4 vCPUs, summing to 2.3 min.", "r²SCAN+rVV10 relaxation in a fixed cell (16 atoms, 24 k-points, cell with vacuum, 4 steps): 41 s on 4 vCPUs (Intel Xeon 6975P-C).", "r²SCAN+rVV10 relaxation in a fixed cell, 9 runs (cell with vacuum): from 22 s (16 atoms, 24 k-points, 5 steps) to 3.0 min (64 atoms, 9 k-points, 8 steps) on 16 vCPUs (AMD EPYC), summing to 10 min.", "r²SCAN+rVV10 single point with band energies, 5 runs (cell with vacuum): from 51 s (24 atoms, 35 k-points, bands at 26 k-points) to 3.2 min (64 atoms, 16 k-points, bands at 16 k-points) on 16 vCPUs (AMD EPYC), summing to 8.2 min.", "r²SCAN+rVV10 single point with band energies (8 atoms, 108 k-points, bands at 1 k-point): 15 s on 4 vCPUs (AMD EPYC).", "HSE06 single point with band energies (8 atoms, 108 k-points, bands at 3 k-points): 49 s on 16 vCPUs (AMD EPYC).", "HSE06 single point, 5 runs (cell with vacuum): from 3.9 min (16 atoms, 12 k-points) to 46 min (48 atoms, 4 k-points) on 16 vCPUs (AMD EPYC), summing to 1.8 h.", "Together these used 41 vCPU-hours.", "These runs were for 5 cuts of its faces together."]}}